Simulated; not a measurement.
{"formula": "La6NiAg", "space_group": "I4/mmm", "property": "magnetic moments under pressure", "method": {"name": "r²SCAN, from cells of slightly less and more volume with the shape and atoms relaxed, at 0 K", "program": "dft", "known_error": "In our tests of r²SCAN on three strongly magnetic metals, the net moment's fall with pressure was within 12% of the measured one in two of them, but three times too small in YFe₂, and in 29 crystals whose d ln m/d ln V was 1 or more, another meta-GGA found no magnetic order in half, and typically differed by a factor of two in the rest."}, "notes": ["The remaining notes are on the crystal's structure and ground state.", "r²SCAN can give a metal moments that are too large, or that the real one lacks, and can choose the wrong order."], "values": {"log_moment_slope_with_log_volume": 1.24, "hydrostatic_bulk_modulus_GPa": 35.6}, "structure": {"cell": {"a": 5.324, "c": 17.857}, "sites": [["La", "4e", 0, 0, 0.2504], ["La", "8g", 0, 0.5, 0.0994], ["Ni", "2a", 0, 0, 0], ["Ag", "2b", 0, 0, 0.5]], "relaxed_in": "r²SCAN", "starting_structure": "a calculated one from the Alexandria database"}, "ground_state": {"method": "r²SCAN", "program": "dft", "energy_above_hull_meV_per_atom": 60, "magnetic_order": "antiferromagnetic"}, "notes_on_the_results": {"notes": ["With 2% less and more volume (steps of 0.02 in ln V), and the shape and atoms relaxed, in the same magnetic order, the pressure changes by +0.73 and −0.69 GPa, which is a bulk modulus of 35.6 GPa. Each 1% of volume changes a by 0.30% and c by 0.40%.", "The integral of the spin density's size, which is 0.61 μB per atom, changes by −2.58% when squeezed and by +2.40% when stretched, so d ln m/d ln V is 1.24.", "The remaining notes are on the crystal's structure and ground state.", "The crystal's relaxation began in space group C2/m with 8 atoms in the primitive cell, and ended within 0.03 Å of the higher symmetry of space group I4/mmm."]}, "run_times": {"this_property": ["r²SCAN relaxation in a fixed cell, 5 runs (16 atoms, 196 k-points, spin-polarised): from 38 s (1 step) to 2.7 min (3 steps) on 16 vCPUs (Intel Xeon), summing to 7.0 min."]}}